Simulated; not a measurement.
{"formula": "Sc6FeRh5", "space_group": "Immm", "property": "electric field gradients and quadrupole couplings", "method": {"name": "r²SCAN", "program": "dft", "known_error": "In our tests on 74 crystals, none a known magnet or with a U, 83 quadrupole couplings lay typically 10% from the measured ones, but small ones can be far off, and in four salts with nearly degenerate d orbitals Fe's Mössbauer splittings were mostly 1.6 to 3 times too large."}, "notes": ["The gradients are for atoms at rest. Vzz is the tensor's principal value of largest size. A coupling is the size of eQVzz/h, for the isotope's tabulated quadrupole moment Q (Stone, IAEA, INDC(NDS)-0833, 2021). A site's number counts its element's sites in the structure's order.", "The gradients are those of the magnetic state, whose order, uneven filling of the orbitals or slight distortion can give a site a gradient or an asymmetry that the structure's symmetry forbids. Where it makes a site's atoms differ, the largest is given. An NQR line leaves out the hyperfine field of that order, which would split it.", "The remaining notes are on the crystal's structure and ground state.", "r²SCAN puts the magnetic metals Cr, Fe and Co too low in energy beside many of their compounds, so one that has been made can seem unstable, most of all where that element is among its competing phases.", "r²SCAN can give a metal moments that are too large, or that the real one lacks, and can choose the wrong order."], "caution": "Some of these results are doubtful; see the notes after them.", "values": {"sites": {"Sc1": {"Vzz_1e21_V_per_m2": -0.09, "asymmetry": 0.09, "Vzz_axis": "along c", "isotope": "45Sc", "quadrupole_coupling_size_MHz": 0.498, "highest_NQR_line_MHz": 0.107}, "Sc2": {"Vzz_1e21_V_per_m2": 0.2, "asymmetry": 0.7, "Vzz_axis": "along its bonds to Fe and Rh", "isotope": "45Sc", "quadrupole_coupling_size_MHz": 1.07, "highest_NQR_line_MHz": 0.218}, "Fe": {"Vzz_1e21_V_per_m2": -0.83, "asymmetry": 0.31}, "Rh1": {"Vzz_1e21_V_per_m2": -2.66, "asymmetry": 0.59}, "Rh2": {"Vzz_1e21_V_per_m2": 1.27, "asymmetry": 0.69}, "Rh3": {"Vzz_1e21_V_per_m2": 0.71, "asymmetry": 0.56}}}, "structure": {"cell": {"a": 4.516, "b": 6.397, "c": 13.543}, "sites": [["Sc", "4g", 0, 0.2452, 0], ["Sc", "8l", 0, 0.2525, 0.3357], ["Fe", "2b", 0, 0.5, 0.5], ["Rh", "2c", 0.5, 0.5, 0], ["Rh", "4i", 0, 0, 0.1672], ["Rh", "4j", 0.5, 0, 0.3329]], "relaxed_in": "r²SCAN", "starting_structure": "a calculated one from the Alexandria database"}, "ground_state": {"method": "r²SCAN", "program": "dft", "energy_above_hull_meV_per_atom": 47, "magnetic_order": "antiferromagnetic"}, "notes_on_the_results": {"notes": ["At Sc1, a coarser mesh of k-points changes the gradient by 32%.", "At Sc2, a coarser mesh of k-points changes the gradient by 10%.", "At Fe, Rh1, Rh2 and Rh3, a coarser mesh of k-points may change the gradient by up to a quarter, or by 0.04 × 10²¹ V/m² where it is small."]}, "run_times": {"this_property": ["r²SCAN single point with electric field gradients, 2 runs (24 atoms, spin-polarised): 87 s (252 k-points) and 3.1 min (8×8×8 k-mesh) on 16 vCPUs (AMD EPYC)."]}}